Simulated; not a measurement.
{"formula": "KF", "space_group": "Fm-3m", "property": "band gap", "method": {"name": "HSE06, without phonons or spin–orbit coupling, but for the values that name the coupling", "program": "our DFT code"}, "caution": "The crystal's structure or ground state is in some doubt; see the notes after the results.", "structure": {"cell": {"a": 5.318}, "sites": [["K", "4a", 0, 0, 0], ["F", "4b", 0.5, 0.5, 0.5]], "relaxed_in": "r²SCAN", "starting_structure": "a measured one from the Crystallography Open Database"}, "values": {"band_gap_eV": 8.26, "gap_type": "direct", "valence_top_at": "Γ", "conduction_bottom_at": "Γ", "least_direct_gap_eV": 8.26, "band_gap_with_spin_orbit_eV": 8.24}, "measured": ["The measured band gap is 10.8 eV, at an unstated temperature, taken here to be of the form with space group Fm-3m (quoted by Aguado et al., arXiv:cond-mat/9809176, 1998).", "The measured optical gap is 9.8 eV, at an unstated temperature, from the lowest absorption peak, taken here to be of the form with space group Fm-3m (quoted by Onishi and Fu, arXiv:2406.06783, 2024).", "A measured gap includes the effects of vibrations and of spin–orbit coupling, which usually narrow it, and an optical one is lower again by the exciton's binding. Where the gap is indirect, a value that isn't said to be direct or indirect may be the lowest direct gap.", "A measured optical gap includes the effect of vibrations, which usually narrow it, by as much as 1 eV in the widest gaps. The exciton's binding lowers it too, and only some calculations include that. It can lie above a calculated one where the gap is indirect or forbidden, or where it is read from a Tauc plot, which depends on the kind of transition that is assumed.", "Measured: band gap 10.7 eV (rocksalt).", "Measured: band gap 10.9 eV (rocksalt, 80 K, direct, Γ15(3/2)-Γ1 interband threshold, optical absorption).", "Measured: band gap 10.8 eV (rock salt, mostly low-temperature values).", "Measured: band gap 11.0 eV (rock-salt, approximate).", "Measured: band gap 11.0 eV.", "Measured: band gap 10.8 eV."], "ground_state": {"method": "r²SCAN", "program": "our DFT code", "energy_above_hull_meV_per_atom": 0, "band_gap_eV": 6.91, "magnetic_order": "none"}, "notes_on_the_results": {"notes": ["The gap with spin–orbit coupling is HSE06's, less the 0.02 eV that the coupling takes from the gap in r²SCAN on this structure.", "The remaining notes are on the crystal's structure and ground state.", "Only estimates put some other structures of this formula higher, so one may still be lower. They rest partly on a stored DFT result in ABINIT's r²SCAN, shifted by a fit to the scale of our DFT code's r²SCAN, and partly on a structure that a learned potential relaxed, and DFT didn't."], "on_the_method": {"known_error": "In our tests on 19 halides to which it gave over 6 eV, HSE06 was 2 eV narrower than the measured gap on average."}}, "run_times": {"this_property": ["Our DFT code, HSE06 single point with band energies (2 atoms, 5×5×5 k-mesh, bands at 4 k-points): 6 s on 16 vCPUs (AMD EPYC).", "Our DFT code, r²SCAN+SOC single point with band energies (2 atoms, 6×6×6 k-mesh, with a search for the band edges over many further k-points): 3 s on 4 vCPUs (AMD EPYC).", "Together these used 1.8 vCPU-minutes.", "Of these, the runs added for a study of the band edges with spin–orbit coupling (methods run: r²SCAN+SOC) used 12 vCPU-seconds.", "A calculation may also rest on runs that weren't added for it."]}}